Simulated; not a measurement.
{"formula": "Zn4Se3S", "space_group": "P-43m", "property": "point defect", "of": {"defect": "Se vacancy"}, "method": {"name": "HSE06 supercell at one k-point, with the atoms relaxed from where r²SCAN left them after a search in PBEsol, and corrected for its size, with r²SCAN's changes of energy in a larger supercell of 96 atoms", "program": "VASP 6.6.1, with our DFT code for the band gap and the permittivities, and pydefect 0.10.1 for the correction", "known_error": "Seven anion vacancies' levels were 0.5 eV from measured ones on average; those tests had no larger supercell and no relaxation in the hybrid."}, "notes": ["VASP then relaxed the perfect cell and eight of the defect's structures in HSE06, on the same lattice. The perfect cell's atoms hardly moved. The valence-band top is the perfect cell's highest level, moved by r²SCAN's step from its k-point to the true top, and the gap of 2.6 eV is HSE06's by our DFT code.", "The remaining notes are on the crystal's structure and ground state.", "The gap in r²SCAN is typically 20 to 30% too narrow, by our tests."], "caution": "Some of these results are doubtful; see the notes after them.", "structure": {"cell": {"a": 5.597}, "sites": [["Zn", "4e", 0.2436, 0.2436, 0.2436], ["Se", "3c", 0, 0.5, 0.5], ["S", "1a", 0, 0, 0]], "relaxed_in": "r²SCAN", "starting_structure": "an ordered model of a disordered alloy, made by putting other elements into a structure from the Materials Project or the Crystallography Open Database and relaxing it with the learned potential PET-OMat"}, "values": {"host_band_gap_eV": 2.58, "stable_charges": [2, 0, -2], "further_charges_may_be_stable": true, "transition_levels": [{"charges": "+2/0", "above_valence_band_eV": 1.47, "below_conduction_band_eV": 1.12}, {"charges": "0/-2", "above_valence_band_eV": 2.44, "below_conduction_band_eV": 0.15}]}, "ground_state": {"method": "r²SCAN", "program": "our DFT code", "energy_above_hull_meV_per_atom": 7, "magnetic_order": "none"}, "notes_on_the_results": {"notes": ["Charges from +2 to −4 were calculated, in a supercell of 48 atoms whose images lie 9.7 Å apart. There, at one mean-value k-point, away from Γ, VASP relaxed 19 defect structures with PBEsol, and then, with r²SCAN, the best at each charge that the defect held. A relaxation stops, often at its first step in the second functional, once it is predicted to gain under 4 meV more in the first or 8 meV in the second, and that gain is counted. One that runs out of steps may have up to 50 meV left. The size correction (after Kumagai and Oba) uses a static permittivity of 9.3.", "With r²SCAN, VASP also relaxed the states that are stable or nearly so in a larger supercell, of 96 atoms whose images lie 13.7 Å apart, and corrected them likewise. That changed their energies by +0.01 eV at +2, −0.07 eV at +1, −0.06 eV at 0, −0.07 eV at −1 and −0.01 eV at −2. HSE06 wasn't run in that cell, and its energies at those charges are given the same changes.", "As the Fermi level rises through the gap, the defect's charge goes from +2 to 0, then −2. (+2/0) lies 1.47 eV above the valence-band top and 1.12 eV below the conduction-band bottom. It takes more than one electron at once (negative U), and there the charge +1 lies 0.37 eV higher. (0/−2) lies 2.44 eV above the valence-band top and 0.15 eV below the conduction-band bottom. It takes more than one electron at once, but there the charge −1 lies 0.02 eV higher, so near that a negative U isn't shown.", "Counting from the valence-band top, the study from r²SCAN's energies, in the same gap, has (+2/0) at 1.40 eV; (0/−2) at 2.31 eV.", "At a charge of +2, its 4 nearest Zn (at first 2.45 Å away) move about 0.55 Å outwards. At a charge of 0, its 4 nearest Zn (at first 2.45 Å away) move by up to 0.4 Å outwards and 0.7 Å inwards. At a charge of −2, its 4 nearest Zn (at first 2.45 Å away) move about 0.5 Å inwards.", "The defect's own relaxation in HSE06 gained 0.01 eV at +2, 0.01 eV at +1, 0.01 eV at 0, 0.01 eV at −1, 0.01 eV at −2, 0.01 eV at −3 and 0.01 eV at −4.", "The following capture's numbers are only for information, and aren't settled, since one of its two states isn't counted as stable. At a charge of +1 the defect can capture an electron from the conduction-band bottom, which frees 1.49 eV. The atoms then move, by 7.3 amu^½ Å in mass-weighted distance, and give 1.19 eV to phonons, so the emission peaks at 0.30 eV. Of that relaxation, 0.10 eV is the correction for the cell's size, mostly for the ions' polarisation beyond it. The motion and its forces are only those within the cell. By the forces that set off that motion, the phonons' mean energy is 14 meV, and so the Huang–Rhys factor is 86. That makes the band 0.30 eV wide at half its height in the cold, and 0.59 eV at 300 K. The two states' parabolas cross 0.02 eV up, which is the classical barrier to capture without light. Any error in HSE06's gap passes into these energies. This capture is at the level (+1/0), 1.09 eV above the valence-band top and 1.49 eV below the conduction-band bottom. That isn't among the levels above, since the state at a charge of +1 misses being stable by 0.37 eV where it comes nearest. In that state, with one unpaired electron and 45% of the atoms' spin on two Zn, its 4 nearest Zn (at first 2.45 Å away) move by up to 0.4 Å outwards and 0.1 Å inwards.", "That near the conduction-band bottom, and at so high a charge, (0/−2) may not lie in the gap at all, given the error of the correction for the cell's size.", "HSE06 often makes so wide a gap too narrow, by a few tenths of an eV or, in the widest, by over 2 eV, so levels may lie further from one edge or both than is given, and one just inside the true gap may be missed."]}, "run_times": {"this_property": ["Our DFT code, r²SCAN single point (8 atoms, 54 k-points): 5 s on 4 vCPUs (AMD EPYC).", "Our DFT code, HSE06 single point (8 atoms, 54 k-points): 9 s on 16 vCPUs (AMD EPYC).", "Our DFT code, r²SCAN single point with band energies (8 atoms, 108 k-points, bands at 4 k-points): 7 s on 4 vCPUs (AMD EPYC).", "Our DFT code, r²SCAN DFPT Γ-point phonons, permittivity and Born charges with their ground state (8 atoms, 5×5×5 k-mesh, 5×5×5 k-mesh for the density and further k-points of its own for the field's response): 20 s on 16 vCPUs (AMD EPYC).", "pydefect, finite-size charge corrections, 38 runs: 1 to 3 s each on 4 vCPUs (AMD EPYC), summing to 76 s.", "Its runs, timed or not, include those on the perfect crystal, and the semilocal search for the defect's structures."]}}